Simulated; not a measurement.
{"what": "The least recoil energy that knocks N off a surface, as in sputtering and in the ion step of plasma atomic layer etching", "surface": "β-Si₃N₄(0001) with 6.0 Si–H and 6.0 NH per nm²", "kick": "It's given to the N atom, along the outward normal.", "series": "Other records change the material, its ending, the modifier, its coverage, the kicked atoms or the angle.", "method": "Born–Oppenheimer molecular dynamics in plane-wave PAW DFT, with r²SCAN in VASP, a cutoff of 400 eV and no dipole correction. It has Γ alone, Gaussian smearing of 0.08 eV, whose free energy it follows, and the PAW files H, N and Si.", "search": "The kicked atoms are given one common velocity, and the rest start still, at 0 K. Velocity Verlet moves them on VASP's forces, with no thermostat and a time step that keeps each move under about 0.1 Å. As bonds stretch, the electrons are solved again from spin-polarised starts, and a lower state is taken. A trial near the threshold then goes back to about where that state became the lower. The energy that it still gains is added to the outward motion of the kicked atoms and their ligands. A trial ends once the leading atom has turned back, or has come clear, with whatever it carries, by 2.5 Å more than the covalent radii's sum and at least 4 Å, or by 0.8 Å less once it's over the whole slab and pulled by under 0.2 eV/Å. One that does neither in 1.6 ps or 700 steps, or that nears the slab's next image, counts as not leaving. One that is clear counts as leaving if it has energy to spare. That is its kinetic energy along the normal, less the binding that remains and the numerical drift of the total energy, of which a hot molecule, or one with atoms that weren't kicked, is charged only its rise's share. The binding comes from the slab and the fragment calculated apart, each neutral and as it stands. Kicks are tried until one that takes it off and one that doesn't lie within 6%. That assumes that a stronger kick never does less, which can fail where the atom runs into others or can take them with it. Where that seemed likely, a weaker kick was tried too.", "limits": "This is one site and one direction, and counts only the first flight. What leaves is taken to be neutral, and the electrons stay in their lowest state that was found. Their total spin is free to change, which a real flight may be too quick for, and would then cost more. There are no vibrations, which would spread the threshold, and no spin–orbit coupling, which would lower it for a heavy open-shell atom. It isn't the ion energy at which sputtering begins, since an ion passes on only part of its energy, and that has to be turned outwards.", "check_against_measurements": "Three thresholds in r²SCAN were checked against electron-beam damage. A threshold's largest part is the energy to free an atom, which was checked by 24 elements' cohesive energies, without zero-point or spin–orbit terms. In r²SCAN those are a mean of 0.36 eV (6%) off, and the differences between elements 0.51 eV (25%), of which 94% have the right sign. The three thresholds meet the marks that were set beforehand, and those differences miss theirs, of 20%. Neither check has a surface of this sort, so it's unchecked.", "slab": "H₃₆N₆₀Si₄₅, over 150 Å². The slab was cut from the bulk crystal, with five atomic planes. Its lowest layers are held at the bulk's places, and their cut bonds are capped with H. Its top was annealed with the learned potential PET-MAD-S 1.6, and r²SCAN+rVV10 then chose among several forms. The crystal's own narrow channels run straight through the slab, to its held back. Its lattice is r²SCAN+rVV10's, from our DFT code. Its free atoms were relaxed in r²SCAN in VASP, to a largest force of 0.03 eV/Å.", "threshold_in_r²SCAN": {"eV": 12.8, "between_eV": [12.47, 13.16], "found": "as the middle of those two kicks, to within 2.7%", "the_N_leaves_just_above_it_as": "N", "ratio_to_the_frozen_removal_energy": 1.15}, "the_kicked_atoms": {"about": "In r²SCAN, before the kick. Bonds are judged by distance, up to 1.25 times the covalent radii's sum, but none is counted between a compound's cations, and only one for an H on a non-metal. Bader's charges scatter by about 0.1 e between like atoms.", "kicked_mass_Da": 14.0, "depth_of_the_N_under_the_highest_atom_Å": 1.01, "bonds_to_the_rest_Å": {"N–Si": [1.73, 1.73, 1.73]}, "Bader_charges_e": {"the_kicked_N": -2.32, "mean_of_the_atoms_that_hold_it": {"Si": 2.97}}, "the_slab's_gap_on_these_k_points_eV": 4.6}, "frozen_removal_energy": {"about": "The energy to take the kicked atoms far away with every atom frozen, theirs and the slab's, as single points on the r²SCAN structure. The slab and the free atoms are each neutral, and each the lowest that a few starting spins led to. The other methods start from r²SCAN's electronic states, and only rVV10 has long-range dispersion. Nothing relaxes, so it's more than a desorption energy.", "eV": {"r²SCAN": 11.14, "r²SCAN+rVV10": 11.22, "PBEsol": 11.35, "RPBE": 10.47, "HSE06": 11.21}, "the_methods": "agree that it costs energy", "spread_eV": 0.88, "spread_%_of_r²SCAN's": 7.9, "moments_in_r²SCAN_μB": {"free N": 3, "the slab that is left": 1.0}}, "trials_in_r²SCAN": [{"kick_eV": 12.47, "outcome": "the N turned back", "after_fs": 75, "steps_calculated": 75, "highest_rise_Å": 2.47, "gained_by_changes_of_spin_state_eV": 0.02, "drift_of_the_total_energy_%_of_the_kick": 0.5}, {"kick_eV": 13.16, "outcome": "N leaves", "after_fs": 100, "steps_calculated": 80, "highest_rise_Å": 3.74, "kinetic_energy_along_the_normal_eV": 0.15, "binding_that_remains_eV": 0.04, "spare_eV": 0.04, "gained_by_changes_of_spin_state_eV": 0.16, "drift_of_the_total_energy_%_of_the_kick": 0.5}, {"kick_eV": 13.88, "outcome": "N leaves", "after_fs": 63, "steps_calculated": 55, "highest_rise_Å": 3.83, "kinetic_energy_along_the_normal_eV": 0.95, "binding_that_remains_eV": 0.08, "spare_eV": 0.81, "gained_by_changes_of_spin_state_eV": 0.11, "drift_of_the_total_energy_%_of_the_kick": 0.5}, {"kick_eV": 15.9, "outcome": "N leaves", "after_fs": 50, "steps_calculated": 52, "highest_rise_Å": 4.3, "kinetic_energy_along_the_normal_eV": 3.11, "binding_that_remains_eV": 0.14, "spare_eV": 2.94, "gained_by_changes_of_spin_state_eV": 0.09, "drift_of_the_total_energy_%_of_the_kick": 0.2}], "least_energy_of_a_particle_that_could_give_the_kick": {"about": "By the kinematics of one elastic head-on collision, from the r²SCAN threshold. They hold only for one direct hit from behind the atom, as by an electron that has crossed a thin foil, and aren't thresholds for a plasma's ions.", "an_ion_eV": {"He": 18.5, "Ne": 13.2, "Ar": 16.7, "Kr": 26.1, "Xe": 36.8}, "an_electron_keV": 76.1}, "tests_of_the_method": {"The frozen removal energy in r²SCAN on a shifted 2×2 mesh": {"eV": 11.14, "difference_eV": 0.0, "difference_%": 0.0}}, "structure": {"about": "In Å, with atoms counted from 0.", "cell": [[13.158, 0.0, 0.0], [-6.579, 11.395, 0.0], [0.0, 0.0, 22.2]], "symbols": ["Si", "Si", "Si", "Si", "Si", "Si", "Si", "Si", "Si", "N", "N", "N", "N", "N", "N", "N", "N", "N", "N", "N", "N", "Si", "Si", "Si", "Si", "Si", "Si", "Si", "Si", "Si", "N", "N", "N", "N", "N", "N", "N", "N", "N", "N", "N", "N", "Si", "Si", "Si", "Si", "Si", "Si", "Si", "Si", "Si", "N", "N", "N", "N", "N", "N", "N", "N", "N", "N", "N", "N", "Si", "Si", "Si", "Si", "Si", "Si", "Si", "Si", "Si", "N", "N", "N", "N", "N", "N", "N", "N", "N", "N", "N", "N", "Si", "Si", "Si", "Si", "Si", "Si", "Si", "Si", "Si", "N", "N", "N", "N", "N", "N", "N", "N", "N", "N", "N", "N", "H", "H", "H", "H", "H", "H", "H", "H", "H", "H", "H", "H", "H", "H", "H", "H", "H", "H", "H", "H", "H", "H", "H", "H", "H", "H", "H", "H", "H", "H", "H", "H", "H", "H", "H", "H"], "positions": [[1.52, 2.207, 3.197], [1.52, 9.804, 3.197], [8.099, 6.006, 3.197], [3.908, 4.011, 3.197], [10.487, 0.212, 3.197], [-2.672, 7.809, 3.197], [1.152, 5.177, 3.197], [7.731, 1.378, 3.197], [7.731, 8.975, 3.197], [2.193, 3.798, 3.197], [8.772, 0.0, 3.197], [-4.386, 7.597, 3.197], [-0.203, 9.989, 3.197], [6.376, 6.19, 3.197], [-0.203, 2.392, 3.197], [4.609, 2.426, 3.197], [4.609, 10.023, 3.197], [-1.97, 6.225, 3.197], [-4.406, 10.375, 3.197], [2.173, 6.577, 3.197], [8.752, 2.779, 3.197], [5.059, 1.591, 4.649], [5.059, 9.188, 4.649], [-1.52, 5.39, 4.649], [-3.908, 11.183, 4.649], [2.672, 7.384, 4.649], [9.251, 3.586, 4.649], [-1.152, 10.017, 4.649], [5.427, 6.218, 4.649], [-1.152, 2.42, 4.649], [4.386, 0.0, 4.649], [4.386, 7.597, 4.649], [-2.193, 3.798, 4.649], [0.203, 5.205, 4.649], [6.782, 1.406, 4.649], [6.782, 9.003, 4.649], [1.97, 1.372, 4.649], [1.97, 8.969, 4.649], [8.549, 5.171, 4.649], [4.406, 4.818, 4.649], [10.985, 1.02, 4.649], [-2.173, 8.617, 4.649], [1.509, 2.212, 6.094], [1.509, 9.808, 6.094], [8.088, 6.01, 6.094], [3.909, 4.0, 6.094], [10.488, 0.201, 6.094], [-2.67, 7.799, 6.094], [1.16, 5.184, 6.094], [7.739, 1.386, 6.094], [7.74, 8.983, 6.094], [2.193, 3.798, 6.11], [8.772, 0.0, 6.11], [-4.386, 7.597, 6.11], [-0.219, 9.989, 6.103], [6.36, 6.19, 6.103], [-0.219, 2.392, 6.103], [4.617, 2.413, 6.103], [4.617, 10.01, 6.103], [-1.962, 6.211, 6.103], [-4.398, 10.389, 6.103], [2.181, 6.59, 6.103], [8.76, 2.792, 6.103], [5.077, 1.591, 7.568], [5.077, 9.187, 7.568], [-1.502, 5.389, 7.568], [-3.916, 11.199, 7.568], [2.663, 7.4, 7.568], [9.242, 3.602, 7.568], [-1.161, 10.002, 7.568], [5.418, 6.204, 7.568], [-1.162, 2.405, 7.568], [4.386, 0.0, 7.684], [4.386, 7.597, 7.683], [-2.193, 3.799, 7.683], [0.213, 5.185, 7.533], [6.792, 1.387, 7.533], [6.792, 8.984, 7.533], [1.982, 1.391, 7.533], [1.981, 8.987, 7.534], [8.561, 5.189, 7.534], [4.384, 4.82, 7.533], [10.963, 1.021, 7.534], [-2.195, 8.618, 7.533], [1.561, 2.196, 9.008], [1.561, 9.793, 9.008], [8.141, 5.995, 9.008], [3.896, 4.053, 9.008], [10.475, 0.254, 9.008], [-2.682, 7.851, 9.008], [1.121, 5.147, 9.008], [7.7, 1.349, 9.008], [7.7, 8.945, 9.008], [2.193, 3.798, 9.158], [8.772, 0.0, 9.158], [-4.386, 7.597, 9.158], [-0.144, 9.959, 8.951], [6.435, 6.161, 8.951], [-0.144, 2.361, 8.951], [4.606, 2.493, 8.951], [4.605, 10.089, 8.951], [-1.973, 6.291, 8.951], [-4.463, 10.34, 8.951], [2.117, 6.541, 8.951], [8.695, 2.743, 8.951], [4.546, 1.866, 2.36], [4.546, 9.463, 2.36], [-2.033, 5.664, 2.36], [-3.89, 10.602, 2.359], [2.69, 6.803, 2.359], [9.268, 3.005, 2.359], [-0.657, 10.323, 2.36], [5.922, 6.525, 2.36], [-0.657, 2.727, 2.36], [1.971, 1.461, 2.0], [1.971, 9.058, 2.0], [8.55, 5.26, 2.0], [4.328, 4.775, 2.0], [10.907, 0.976, 2.0], [-2.251, 8.573, 2.0], [0.28, 5.159, 2.0], [6.859, 1.361, 2.0], [6.859, 8.958, 2.0], [4.555, 1.936, 9.798], [4.554, 9.532, 9.798], [-2.021, 5.735, 9.799], [-3.956, 10.576, 9.799], [2.623, 6.777, 9.799], [9.2, 2.981, 9.799], [-0.602, 10.281, 9.798], [5.978, 6.485, 9.797], [-0.602, 2.68, 9.799], [2.006, 1.397, 10.168], [2.006, 8.995, 10.168], [8.585, 5.196, 10.168], [4.365, 4.838, 10.168], [10.945, 1.039, 10.168], [-2.213, 8.636, 10.168], [0.207, 5.161, 10.168], [6.785, 1.363, 10.168], [6.786, 8.959, 10.168]], "held_atoms": [0, 1, 2, 3, 4, 5, 6, 7, 8, 9, 10, 11, 12, 13, 14, 15, 16, 17, 18, 19, 20, 21, 22, 23, 24, 25, 26, 27, 28, 29, 30, 31, 32, 33, 34, 35, 36, 37, 38, 39, 40, 41, 105, 106, 107, 108, 109, 110, 111, 112, 113, 114, 115, 116, 117, 118, 119, 120, 121, 122], "kicked_atoms": [93], "direction_of_the_kick": [0, 0, 1], "moves_of_over_0.2_Å_by_the_end_of_the_trial_at_13.16_eV": {"Si 84": [-0.14, 0.3, -0.29], "Si 90": [0.29, -0.33, -0.26], "N 93": [0.38, -0.14, 3.74], "N 98": [-0.11, -0.21, -0.01], "H 123": [-0.41, 0.01, -0.09], "H 125": [0.17, 0.08, 0.1], "H 127": [0.06, -0.27, -0.12], "H 132": [-0.03, 0.8, -0.08], "H 138": [0.73, -0.49, 0.02]}}, "run_times": ["r²SCAN relaxation in VASP (141 atoms): 366 s on 32 vCPUs (AMD EPYC).", "single point in VASP (r²SCAN), 7 runs (140 to 141 atoms): 72 to 610 s each on 32 vCPUs (AMD EPYC, Intel Xeon).", "single points of a free atom or molecule in VASP, in several spin states (r²SCAN) (1 atoms): 18 s on 16 vCPUs (AMD EPYC).", "a leg of a r²SCAN trajectory in VASP, 7 runs (141 atoms): 530 to 4,632 s each on 32 vCPUs (AMD EPYC, Intel Xeon).", "single points in VASP (r²SCAN, r²SCAN+rVV10, PBEsol, RPBE), 2 runs (140 to 141 atoms): 128 to 347 s each on 32 vCPUs (AMD EPYC, Intel Xeon).", "single points of a free atom or molecule in VASP, in several spin states (r²SCAN, r²SCAN+rVV10, PBEsol, RPBE) (1 atoms): 28 s on 16 vCPUs (AMD EPYC).", "r²SCAN single point in VASP, with Bader's charges by critic2 (141 atoms): 102 s on 32 vCPUs (AMD EPYC).", "single points in VASP (r²SCAN, HSE06), 2 runs (140 to 141 atoms): 463 to 918 s each on 32 vCPUs (AMD EPYC).", "single points of a free atom or molecule in VASP, in several spin states (r²SCAN, HSE06) (1 atoms): 52 s on 16 vCPUs (AMD EPYC)."]}